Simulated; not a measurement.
{"formula": "La8As3Te4S", "space_group": "R-3m", "property": "orbital make-up of the electronic states", "method": {"name": "r²SCAN+rVV10, with Löwdin's projections of the states", "program": "our DFT code", "known_error": "In our tests on 61 crystals, our DFT code and VASP agreed within 0.05 eV on a centre and 1 point on a share nine times in ten, but another choice of orbitals often changes a share by 10 to 60% of itself, and typically moves a centre by 0.1 eV, or by 0.3 for an early metal's d and 0.7 for a metal's p."}, "notes": ["Our DFT code projects the states on free atoms' orbitals, made orthogonal by Löwdin's method, and our own script averages over energy, so counts and shares are approximate.", "A shell's centre is the mean energy of the middle 80% of its filled states, over all its element's atoms, and its marks are the means around their 10% and 90% points. Its count includes its share of the bonds, so a formally empty shell has one too.", "Energies are from the Fermi level, and states are counted down to −12 eV, or −17 for La 5d, As 4s, As 4p, Te 5s, Te 5p and S 3p. A shell may have gaps between its marks, so its centre is a mean and needn't be a level. Weight in a distant band can pull a mark far out, and the centre too.", "Densities of states are of both spins, and are converged to about 5%, except beside narrow peaks and in dips. Those at the Fermi level are averaged over about 0.1 eV, so beside a steep edge they take in its tail.", "The rest of the states lies in shells that aren't named, such as most elements' outer s, or in no orbital, as between the atoms. Most metals' empty p shells aren't projected on, so their neighbours' counts and shares take in part of that weight.", "The d shell of La is wide enough to take in part of the neighbours' states, so its weight in the filled states and at the Fermi level can be too high.", "The f shell of La is empty in the free atom, so its count is mixed in from other states, and its weight in the filled states and at the Fermi level depends much on the projection.", "These states are calculated without spin–orbit coupling, which would split Te 5p."], "values": {"filled_shells": {"La 5d": {"electrons_per_atom": 2.1, "centre_eV": null, "lower_mark_eV": null, "upper_mark_eV": -0.3}, "La 4f": {"electrons_per_atom": 0.2, "centre_eV": -2.25, "lower_mark_eV": -5.0, "upper_mark_eV": -0.2}, "As 4s": {"electrons_per_atom": 1.4, "centre_eV": -10.62, "lower_mark_eV": -10.7, "upper_mark_eV": -10.5}, "As 4p": {"electrons_per_atom": 3.7, "centre_eV": -2.67, "lower_mark_eV": -3.6, "upper_mark_eV": -2.3}, "Te 5s": {"electrons_per_atom": 1.6, "centre_eV": -11.93, "lower_mark_eV": -12.1, "upper_mark_eV": -11.7}, "Te 5p": {"electrons_per_atom": 4.4, "centre_eV": -3.63, "lower_mark_eV": -4.5, "upper_mark_eV": -2.6}, "S 3p": {"electrons_per_atom": 4.5, "centre_eV": -4.57, "lower_mark_eV": -5.0, "upper_mark_eV": -3.7}}, "states_at_the_fermi_level_per_eV_per_atom": 0.4, "mean_states_per_eV_per_atom_in_ranges_from_the_fermi_level": {"−1.5 to 0 eV": 0.21, "−0.3 to 0 eV": 0.45, "0 to 0.3 eV": 0.45, "0 to 1.5 eV": 0.95}, "shares_at_the_fermi_level_percent": {"La 5d": 76, "La 4f": 13, "Te 5p": 4, "As 4p": 3, "the rest": 4}, "states_at_the_fermi_level_per_eV_per_atom_of_its_element": {"La 5d": 0.61, "La 4f": 0.1, "As 4s": 0.002, "As 4p": 0.058, "Te 5s": 0.002, "Te 5p": 0.067, "S 3p": 0.031}}, "structure": {"cell": {"a": 8.782, "c": 22.268}, "sites": [["La", "6c", 0, 0, 0.241], ["La", "18h", 0.1656, 0.8344, 0.5733], ["As", "9d", 0.5, 0, 0.5], ["Te", "3a", 0, 0, 0], ["Te", "9e", 0.5, 0, 0], ["S", "3b", 0, 0, 0.5]], "relaxed_in": "r²SCAN+rVV10", "starting_structure": "a calculated one from the Alexandria database"}, "ground_state": {"method": "r²SCAN+rVV10", "program": "our DFT code", "energy_above_hull_meV_per_atom": 4, "magnetic_order": "none"}, "notes_on_the_results": {"notes": ["Part of La 5d lies far down, among the s bands, which pull its lower mark down to −8.4 eV, and can pull its centre too, which comes out at −2.97 eV, so neither is given as a value.", "Within 1.5 eV of the Fermi level the density of states, per eV and atom and averaged over about 0.1 eV, is highest (3.57) at the upper end of that range. Unaveraged, it is under 0.002, as in a gap or a very light band, from about −1.77 to −1.27 eV."]}, "run_times": {"this_property": ["Our DFT code, r²SCAN+rVV10 single point with density of states (16 atoms, 5×5×5 k-mesh, 9×9×9 k-mesh for the density of states): 52 s on 16 vCPUs (AMD EPYC)."]}}